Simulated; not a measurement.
{"formula": "InSe", "space_group": "C2/m", "property": "orbital make-up of the electronic states", "method": {"name": "r²SCAN+rVV10, with Löwdin's projections of the states", "program": "our DFT code", "known_error": "In our tests on 61 crystals, our DFT code and VASP agreed within 0.05 eV on a centre and 1 point on a share nine times in ten, but another choice of orbitals often changes a share by 10 to 60% of itself, and typically moves a centre by 0.1 eV, or by 0.3 for an early metal's d and 0.7 for a metal's p."}, "notes": ["Our DFT code projects the states on free atoms' orbitals, made orthogonal by Löwdin's method, and our own script averages over energy, so counts and shares are approximate.", "A shell's centre is the mean energy of the middle 80% of its filled states, over all its element's atoms, and its marks are the means around their 10% and 90% points. Its count includes its share of the bonds, so a formally empty shell has one too.", "Energies are from the valence-band top, and states are counted down to −17 eV. A shell may have gaps between its marks, so its centre is a mean and needn't be a level. Weight in a distant band can pull a mark far out, and the centre too.", "The shares of the highest filled and the lowest empty state are means over any states that are degenerate with them. Those within 0.3 eV can differ, since a flatter band nearby can outweigh that state.", "The rest of the states lies in shells that aren't named, such as most elements' outer s, or in no orbital, as between the atoms.", "These states are calculated without spin–orbit coupling, which would split In 5p and Se 4p.", "The remaining notes are on the crystal's structure and ground state.", "The gap in r²SCAN+rVV10 is typically 20 to 30% too narrow, by our tests."], "caution": "The crystal's structure or ground state is in some doubt; see the notes after the results.", "structure": {"cell": {"a": 11.752, "b": 4.106, "c": 4.711, "beta": 110.35}, "sites": [["In", "4i", 0.1131, 0, 0.4644], ["Se", "4i", 0.3424, 0, 0.8506]], "relaxed_in": "r²SCAN+rVV10", "starting_structure": "a calculated one from the Materials Project"}, "values": {"filled_shells": {"In 5s": {"electrons_per_atom": 1.1, "centre_eV": -5.2, "lower_mark_eV": -9.1, "upper_mark_eV": -1.9}, "In 5p": {"electrons_per_atom": 1.6, "centre_eV": null, "lower_mark_eV": null, "upper_mark_eV": -1.1}, "Se 4p": {"electrons_per_atom": 4.5, "centre_eV": -2.54, "lower_mark_eV": -5.4, "upper_mark_eV": -1.0}}, "shares_within_0.3_eV_of_the_valence_band_top_percent": {"Se 4p": 70, "In 5p": 19, "In 5s": 8, "the rest": 3}, "shares_within_0.3_eV_of_the_conduction_band_bottom_percent": {"In 5s": 44, "Se 4p": 31, "In 5p": 15, "the rest": 11}, "shares_of_the_highest_filled_state_percent": {"Se 4p": 73, "In 5p": 16, "In 5s": 8, "the rest": 3}, "shares_of_the_lowest_empty_state_percent": {"In 5s": 49, "Se 4p": 32, "In 5p": 9, "the rest": 10}}, "ground_state": {"method": "r²SCAN+rVV10", "program": "our DFT code", "energy_above_hull_meV_per_atom": 14, "magnetic_order": "none"}, "notes_on_the_results": {"notes": ["Part of In 5p lies far down, among the s bands, which pull its lower mark down to −12.9 eV, and can pull its centre too, which comes out at −4.25 eV, so neither is given as a value.", "The remaining notes are on the crystal's structure and ground state.", "The crystal lies 14 meV per atom above another structure of this formula, one from the Materials Project in space group R3m."]}, "run_times": {"this_property": ["Our DFT code, r²SCAN+rVV10 single point with density of states (4 atoms, 294 k-points, 2,925-point k-mesh for the density of states): 22 s on 16 vCPUs (AMD EPYC)."]}}